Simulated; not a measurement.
{"formula": "Ni5Ge", "space_group": "C2/m", "property": "surface energy and work function", "of": {"face": "(1 0 0)", "termination": "half a plane of NiGe, with 2 Ni at 1.23 Å beneath it as cut"}, "method": {"name": "r²SCAN on a slab", "program": "dft", "known_error": "In our r²SCAN tests on four faces of Fe and Ni, work functions were 0.25 to 1.0 eV too low, and Fe's mean surface energy matched measurement; other magnets' are untested."}, "notes": ["The slab was started in the crystal's magnetic order, and no other was tried at the face.", "The surface stress is rough: in our test on one face of a metal, it went from 0.8 to 1.9 N/m with the mesh and the thickness.", "The moments are sizes, for each element's outermost atoms, however deep those lie. Each is within a sphere whose radius is about 0.4 of its atom's shortest bond, so a change in that bond at the face changes the value by that alone.", "The cut leaves half of one plane on each side, and a face that ends in a whole plane can have very different values.", "The cut breaks 39.8 Ni–Ni (2.47 to 2.50 Å) and 28.4 Ni–Ge (2.46 to 2.51 Å) bonds per nm², for the two new faces together.", "The slab is bare and stoichiometric. A learned potential (PET-OMat) chose its cut and starting positions, from which r²SCAN relaxed it. A reconstruction may have been missed, and no other thickness was tried.", "The remaining notes are on the crystal's structure and ground state.", "r²SCAN can give a metal moments that are too large, or that the real one lacks, and can choose the wrong order."], "structure": {"cell": {"a": 7.762, "b": 3.553, "c": 4.955, "beta": 107.41}, "sites": [["Ni", "2a", 0, 0, 0], ["Ni", "4i", 0.3324, 0, 0.6681], ["Ni", "4i", 0.3344, 0, 0.1627], ["Ge", "2c", 0, 0, 0.5]], "relaxed_in": "r²SCAN", "starting_structure": "a calculated one from the Alexandria database", "slab": {"atoms": 36, "thickness_A": 11.1, "surface_cell": {"a": 4.96, "b": 7.11, "gamma": 90.0}}}, "values": {"surface_energy_J_per_m2": 2.14, "work_function_eV": 4.78, "tensile_surface_stress_averaged_over_directions_N_per_m": 2.9, "outer_atoms_move_out_from_slab_middle_A": {"Ge": -0.09, "Ni": -0.12}, "moment_within_spheres_of_topmost_atoms_μB": {"Ni": 0.64}, "their_moment_within_spheres_in_the_crystal_μB": {"Ni": 0.5}}, "ground_state": {"method": "r²SCAN", "program": "dft", "energy_above_hull_meV_per_atom": 42, "magnetic_order": "ferromagnetic"}, "notes_on_the_results": {"notes": ["Another cut of this face gives 2.11 J/m², as the mean of its two sides."]}, "run_times": {"this_property": ["The learned potential PET-OMat, first guess at the structure, which DFT may not use (6 atoms): 11 s on 4 vCPUs (AMD EPYC).", "The learned potential PET-OMat, screening and relaxations of candidate slabs, 3 runs (at most 96 atoms): from 33 s (1 face) to 1.9 min (14 faces) on 16 vCPUs, summing to 3.6 min.", "r²SCAN relaxation in a fixed cell, 5 runs (spin-polarised, cell with vacuum, 4 steps): from 56 s (18 atoms, 121 k-points) to 3.1 min (36 atoms, 48 k-points) on 16 vCPUs (AMD EPYC), summing to 10 min.", "r²SCAN single point, 10 runs (spin-polarised): from 37 s (6 atoms, 3,584 k-points) to 4.0 min (36 atoms, 88 k-points, cell with vacuum) on 16 vCPUs (AMD EPYC), summing to 20 min.", "Together these used 9.0 vCPU-hours.", "These runs were for 5 cuts of its faces together."]}}